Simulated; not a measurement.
{"material": "amorphous Zn₇₅Sn₂₅ oxide", "family": "amorphous oxide semiconductors", "design": {"base": "Zn", "second": "Sn", "second_percent": 25, "third": null, "third_percent": 0, "fourth": null, "fourth_percent": 0}, "nominal_atomic_percent": {"O": 55.56, "Sn": 11.11, "Zn": 33.33}, "method": "One cell of this glass, which learned potentials quenched from the melt and DFT then relaxed. One cell's values scatter about the glass's. Springs kept the hot anions from pairing. So fast a quench leaves more disorder than a real glass has, and the composition may really crystallise or unmix. VASP then calculated the cells in r²SCAN+rVV10 at one k-point, without spin. A cell counts as relaxed if no force is over 0.15 eV/Å. A learned potential proposes how the ions follow a strain or a field, and directions in which it slides are pinned. That can leave one cell's modulus a fifth too high. The moduli are Voigt's averages, an upper bound. Neighbours are counted within 1.32 times the cation's usual distance to its three nearest anions, and their means are over the cations. The mean bond length averages each kind of bond's median. The formation energy is from the elements' crystals and molecules, whose runs had their own cutoff and k-meshes, with no correction. The electrons' responses are plain r²SCAN's. ε∞ is from our DFT code, by perturbation theory on a 3×3×3 mesh, with the cells as VASP had relaxed them. The ions' part of κ is VASP's, with Born charges from a finite field at one k-point. The spectrum is VASP's, of independent electrons on a 3×3×3 mesh, with the empty bands raised by HSE06's shift. Tauc's line is fitted where α is 30,000 to 200,000 per cm, and no gap is given where it ends well below the cells' lowest transitions. The index is at 633 nm, from our DFT code's ε∞, with that spectrum's dispersion.", "check_against_measurements": {"summary": "Against measurements on dense films and bulk glasses of oxides and oxynitrides, this method's mean error, and its root-mean-square error in a change, were: density 1% low and 5% (45 cases); Young's modulus 18% low and 21% (29 cases); index 1% high and 3% (34 cases); dielectric constant κ 3% low and 37% (76 cases); Tauc gap 13% low and 23% (31 cases, and 1 with no value). Over amorphous materials of all sorts, they were 1% high and 2% for 50 bond lengths, and 1% high and 13% for 53 coordination numbers. No formation energy or thermal conductivity was compared. Those cases had ε∞ from VASP's finite field at one k-point, so the index and κ with our DFT code's ε∞ haven't been compared with measurements.", "properties": {"density": {"bar": "met", "least_change_taken_as_resolved": "12%"}, "Young's modulus": {"bar": "missed, with an error in a change of 21% (23% among films), against a bar of 11% and 64% for predicting no change", "least_change_taken_as_resolved": "26%"}, "refractive index": {"bar": "missed, with an error in a change of 4.1% among films, against a bar of 3.5% and 19% for predicting no change", "least_change_taken_as_resolved": "7%"}, "dielectric constant κ": {"bar": "missed, with an error in a change of 37% (45% among films), against a bar of 15% and 90% for predicting no change", "least_change_taken_as_resolved": "57%"}, "mean bond length": {"bar": "missed, with an error in a change of 2.7% among films, against a bar of 2% and 22% for predicting no change", "least_change_taken_as_resolved": "4%"}, "mean coordination number": {"bar": "missed, with an error in a change of 13% (15% among films), against a bar of 10% and 69% for predicting no change", "least_change_taken_as_resolved": "17%"}}}, "atoms_in_the_cell": {"O": 55, "Sn": 11, "Zn": 33}, "density_g_per_cm3": 5.672, "youngs_modulus_gpa": 89.329, "mean_coordination": 4.5, "mean_bond_length_angstrom": 2.003, "formation_energy_ev_per_atom": -1.589, "static_dielectric_constant": 12.498, "refractive_index": 2.118, "bulk_modulus_gpa": 91.431, "shear_modulus_gpa": 33.402, "electronic_dielectric_constant": 4.175, "hse06_gap_between_levels_at_gamma_ev": 2.266, "failures": [], "structure_from_the_learned_potential": {"cubic_cell_side_angstrom": 10.86, "positions_angstrom": {"O": [[3.822, 5.926, 10.38], [7.549, 1.305, 2.037], [4.677, 1.07, 0.946], [2.525, 8.439, 9.641], [0.717, 9.454, 0.904], [8.837, 6.994, 1.159], [2.927, 3.185, 0.3], [6.283, 7.053, 0.274], [3.748, 8.383, 1.647], [3.345, 2.141, 5.766], [6.704, 9.505, 2.725], [8.382, 9.689, 0.406], [6.189, 2.432, 5.781], [4.338, 5.451, 5.815], [1.927, 6.553, 7.188], [6.571, 4.196, 8.411], [0.829, 2.979, 4.03], [7.299, 1.328, 9.948], [7.132, 5.118, 5.826], [9.06, 2.853, 0.416], [2.469, 0.252, 9.554], [2.27, 0.556, 2.106], [8.804, 4.935, 9.662], [8.677, 1.712, 7.491], [8.257, 7.234, 4.077], [1.174, 5.306, 10.15], [5.112, 3.268, 3.291], [5.044, 9.554, 10.167], [7.829, 9.563, 7.732], [2.777, 5.334, 2.591], [0.44, 2.919, 9.307], [5.344, 6.264, 3.173], [2.524, 7.49, 4.694], [0.473, 2.236, 6.523], [10.028, 1.003, 2.111], [1.087, 10.695, 4.574], [4.75, 10.853, 3.846], [4.711, 7.815, 8.214], [5.602, 8.094, 5.714], [10.63, 8.128, 9.386], [5.122, 0.461, 8.212], [3.005, 9.345, 6.753], [9.939, 9.236, 3.03], [8.8, 2.772, 4.523], [0.41, 10.432, 7.801], [7.95, 7.003, 8.23], [10.674, 5.52, 4.329], [9.962, 4.747, 6.971], [5.944, 4.048, 0.371], [3.91, 3.546, 8.339], [10.287, 0.469, 9.951], [7.923, 10.447, 4.966], [10.532, 4.78, 1.725], [7.801, 4.583, 2.714], [10.479, 8.282, 6.138]], "Sn": [[8.792, 0.778, 0.411], [0.571, 10.567, 2.659], [9.227, 5.98, 2.884], [0.872, 9.801, 9.772], [10.534, 1.429, 8.139], [10.394, 3.623, 5.403], [10.411, 4.215, 10.613], [3.658, 7.317, 6.393], [8.146, 5.129, 7.578], [3.787, 9.764, 8.531], [4.358, 7.77, 10.677]], "Zn": [[4.158, 4.804, 4.0], [2.71, 1.262, 0.363], [6.502, 8.234, 7.554], [7.892, 1.373, 5.712], [5.555, 0.573, 10.219], [4.652, 2.99, 1.412], [7.371, 0.42, 8.208], [3.504, 7.164, 3.089], [5.391, 4.118, 6.744], [8.029, 6.7, 10.187], [6.223, 5.457, 1.67], [4.738, 1.774, 4.552], [2.576, 5.076, 0.708], [6.494, 6.64, 4.713], [3.632, 10.12, 2.418], [8.405, 10.599, 3.063], [5.906, 0.386, 2.261], [9.897, 8.577, 0.997], [2.236, 3.622, 9.197], [4.959, 4.576, 9.606], [1.728, 1.556, 5.076], [6.936, 3.718, 4.36], [1.154, 4.523, 3.039], [0.787, 6.777, 5.599], [7.411, 3.339, 10.143], [4.161, 1.87, 7.396], [9.162, 8.794, 4.845], [1.141, 9.597, 6.152], [7.133, 8.43, 1.31], [6.086, 9.606, 4.616], [9.476, 8.579, 7.865], [8.877, 2.782, 2.49], [1.317, 6.887, 8.956]]}}, "structure_relaxed_by_dft": {"cubic_cell_side_angstrom": 10.834, "positions_angstrom": {"O": [[3.802, 5.914, 10.331], [7.529, 1.303, 2.041], [4.637, 1.058, 0.974], [2.515, 8.432, 9.598], [0.744, 9.413, 0.902], [8.794, 6.969, 1.15], [2.909, 3.199, 0.306], [6.265, 7.033, 0.257], [3.739, 8.369, 1.616], [3.318, 2.18, 5.737], [6.684, 9.477, 2.722], [8.374, 9.65, 0.404], [6.165, 2.399, 5.784], [4.325, 5.439, 5.808], [1.926, 6.536, 7.179], [6.561, 4.183, 8.398], [0.821, 2.952, 3.996], [7.272, 1.325, 9.934], [7.117, 5.083, 5.812], [9.051, 2.843, 0.422], [2.472, 0.273, 9.525], [2.239, 0.576, 2.106], [8.795, 4.927, 9.627], [8.648, 1.749, 7.488], [8.244, 7.206, 4.091], [1.171, 5.3, 10.118], [5.107, 3.256, 3.295], [5.038, 9.548, 10.135], [7.813, 9.564, 7.732], [2.775, 5.339, 2.595], [0.444, 2.908, 9.284], [5.33, 6.257, 3.166], [2.513, 7.48, 4.689], [0.469, 2.206, 6.497], [9.997, 0.976, 2.11], [1.065, 10.65, 4.567], [4.712, 10.81, 3.843], [4.704, 7.793, 8.21], [5.586, 8.066, 5.708], [10.586, 8.109, 9.406], [5.127, 0.478, 8.187], [3.015, 9.332, 6.73], [9.925, 9.169, 3.022], [8.774, 2.758, 4.511], [0.421, 10.401, 7.786], [7.943, 6.987, 8.18], [10.661, 5.499, 4.315], [9.959, 4.738, 6.944], [5.926, 4.03, 0.375], [3.899, 3.542, 8.312], [10.27, 0.468, 9.941], [7.91, 10.414, 4.958], [10.519, 4.796, 1.714], [7.785, 4.576, 2.708], [10.455, 8.246, 6.15]], "Sn": [[8.762, 0.768, 0.412], [0.565, 10.513, 2.652], [9.209, 5.975, 2.877], [0.879, 9.785, 9.75], [10.506, 1.42, 8.122], [10.375, 3.601, 5.382], [10.389, 4.203, 10.589], [3.653, 7.301, 6.383], [8.14, 5.102, 7.556], [3.784, 9.763, 8.506], [4.357, 7.754, 10.621]], "Zn": [[4.142, 4.79, 3.996], [2.672, 1.287, 0.363], [6.493, 8.229, 7.537], [7.883, 1.365, 5.699], [5.53, 0.589, 10.222], [4.627, 2.988, 1.418], [7.306, 0.453, 8.168], [3.508, 7.176, 3.085], [5.383, 4.105, 6.729], [7.991, 6.683, 10.139], [6.212, 5.445, 1.666], [4.722, 1.753, 4.546], [2.566, 5.095, 0.715], [6.482, 6.613, 4.708], [3.622, 10.117, 2.36], [8.397, 10.551, 3.054], [5.893, 0.403, 2.288], [9.901, 8.514, 0.932], [2.225, 3.65, 9.161], [4.95, 4.56, 9.582], [1.724, 1.533, 5.047], [6.913, 3.695, 4.338], [1.159, 4.51, 3.024], [0.775, 6.74, 5.595], [7.396, 3.33, 10.127], [4.15, 1.872, 7.358], [9.147, 8.771, 4.852], [1.147, 9.553, 6.138], [7.128, 8.399, 1.311], [6.064, 9.57, 4.602], [9.445, 8.55, 7.86], [8.86, 2.77, 2.487], [1.303, 6.879, 8.941]]}}, "run_times": ["r²SCAN response to a field in our DFT code, 4 runs (99 atoms): 28 to 35 s each on one H100."]}